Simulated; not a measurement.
{"molecule": "Rh(MeCp)", "what": "The cross section and rate for the ionisation of (methylcyclopentadienyl)rhodium by electrons, with its polarisability, in the gas", "formula": "C6H7Rh", "ligands": {"MeCp": "methylcyclopentadienyl"}, "about": "Each species is calculated as one molecule in vacuum, in its lowest form found. Molecules are chosen to fill series, and some have never been made.", "series": ["The ions of M(MeCp), in the gas", "The ions of RhX, in the gas", "The ions of Rh(MeCp)(C2H4)ₙ, in the gas", "The ions of Rh(MeCp)(CO)ₙ, in the gas"], "method": {"structure": "The lowest form found of the neutral, a triplet, from starts that the learned potential OrbMol-v2 proposed. It was relaxed in ωB97X-D3(BJ), in PySCF.", "cross_section": "The binary-encounter-Bethe (BEB) model of Kim and Rudd (Phys. Rev. A 50, 3954), a formula with no fitted constant, on the binding and kinetic energies of Hartree–Fock orbitals from PySCF 2.15.1. Those are in def2-TZVP. The level with the largest share (85%) of the orbital that ωB97X-D3(BJ)'s ion lacks is moved to ωB97M-V's vertical ionisation energy, as is any that lies above that, and the others keep Hartree–Fock's energies, which are often too deep. The rates depend strongly on those levels, so they're rougher than the peak. It's the total over all the ions that a collision gives, but leaves out excitation followed by autoionisation. Orbitals of like energies are listed together. Atoms beyond Ne have that basis uncontracted, and SBKJC core potentials, after Huo and Kim (Chem. Phys. Lett. 319, 576). Ionisation from those cores is left out.", "on_G₀W₀'s_levels": "The same sum, on ωB97X-D3(BJ)'s orbitals in that basis, with their binding energies from PySCF's G₀W₀ (density-fitted, by analytic continuation), and with no level moved. Each estimates a band of the photoelectron spectrum, without spin–orbit coupling, though beyond about 20 eV a real band often breaks up into satellites. Levels that DFT puts deeper than 40 eV only keep DFT's energies, and are marked so. A level's make-up is Löwdin's, in the free atoms' orbitals. Each spin has levels of its own, which only roughly stand for the ion's multiplets.", "dipole_and_polarisability": "ωB97M-V without its VV10 term, in PySCF, with all electrons in x2c-TZVPPall and diffuse functions. The polarisability is the electronic part alone, from the dipole in small static fields."}, "checks_against_measurements": ["On 1 measured peak cross section of a transition metal's compound, BEB on Hartree–Fock's levels is off by 0.30 Å² (2.0%), but that is too few to judge. BEB on G₀W₀'s levels is off by 9.7%.", "The rates, and the cross sections away from the peak, aren't checked.", "On 23 measured first photoelectron bands of transition metals' compounds (mostly closed shells), G₀W₀ is off by a mean of 0.25 eV (2.6%) and at most 0.7 eV, which passes the limit of 5% that was set beforehand. Their deeper levels aren't checked.", "On 16 measured polarisabilities (of hydrides, halides, three metallocenes and OsO4), ωB97M-V is off by a mean of 0.31 Å³ (3.6%), which passes the limit of 6% that was set beforehand, as do its trends. It had no case like this one, so this counts as unchecked."], "doubts": ["Some of these results are doubtful; see the notes after them."], "vertical_ionisation_energy_eV": {"ωB97M-V": 6.48, "PBE0-D3(BJ)": 6.46, "r²SCAN-D4": 6.38, "B2GP-PLYP-D3(BJ)": 6.54, "CCSD(T)": 6.39}, "Hartree–Fock_orbitals_[binding_eV,kinetic_eV,electrons]": [[6.9, 38.1, 1, "moved to the ionisation energy"], [7.0, 37.4, 1], [8.6, 33.4, 1], [8.8, 32.7, 1], [9.4, 69.9, 2], [10.4, 69.2, 1], [10.9, 72.8, 2], [11.2, 68.7, 1], [12.5, 61.8, 2], [13.1, 36.1, 2], [13.5, 29.7, 1], [13.6, 37.4, 2], [13.7, 34.2, 1], [14.4, 34.5, 2], [14.7, 40.6, 1], [15.0, 39.4, 1], [15.4, 24.9, 1], [15.4, 27.5, 3], [18.1, 31.4, 2], [19.2, 33.1, 2], [19.8, 34.9, 2], [24.1, 39.2, 2], [25.6, 40.8, 2], [27.2, 37.8, 2], [31.3, 38.2, 2], [61.1, 64.8, 3], [64.7, 64.9, 2], [66.2, 64.6, 1], [98.8, 43.1, 1], [102.1, 42.9, 1], [305.2, 435.9, 12]], "BEB_cross_section_Å²": {"8 eV": 0.385, "10 eV": 1.26, "12 eV": 2.45, "15 eV": 4.55, "20 eV": 8.68, "30 eV": 14.5, "50 eV": 19.2, "70 eV": 20.1, "100 eV": 19.6, "200 eV": 15.6, "500 eV": 9.23, "1000 eV": 5.61}, "its_peak": {"eV": 73, "Å²": 20.1}, "BEB_rate_coefficient_for_Maxwellian_electrons_m³_per_s": {"kT = 2 eV": {"value": 1.5e-15, "with_the_methods'_highest_and_lowest_ionisation_energies": [1.5e-15, 1.5e-15]}, "kT = 3 eV": {"value": 7.8e-15, "with_the_methods'_highest_and_lowest_ionisation_energies": [7.7e-15, 7.9e-15]}, "kT = 5 eV": {"value": 3.7e-14, "with_the_methods'_highest_and_lowest_ionisation_energies": [3.6e-14, 3.7e-14]}, "kT = 10 eV": {"value": 1.6e-13, "with_the_methods'_highest_and_lowest_ionisation_energies": [1.6e-13, 1.6e-13]}}, "on_G₀W₀'s_levels": {"G₀W₀_levels_[binding_eV,kinetic_eV,electrons,make-up]": [[6.5, 49.0, 2, "64% C 2p, 32% Rh 4d"], [7.3, 68.9, 2, "94% Rh 4d"], [7.9, 68.7, 1, "90% Rh 4d"], [8.2, 70.3, 2, "94% Rh 4d"], [8.5, 70.2, 1, "91% Rh 4d"], [8.8, 39.8, 1, "70% C 2p, 24% Rh 4d"], [9.0, 38.1, 1, "75% C 2p, 23% Rh 4d"], [10.1, 55.3, 2, "54% Rh 4d, 41% C 2p"], [12.2, 36.3, 2, "72% C 2p, 25% H 1s"], [12.4, 28.8, 1, "80% C 2p"], [12.6, 39.0, 2, "86% C 2p"], [12.8, 29.0, 1, "77% C 2p"], [13.3, 36.2, 3, "71% C 2p, 22% H 1s"], [13.6, 36.2, 1, "63% C 2p, 25% H 1s"], [14.4, 25.5, 2, "72% C 2p, 20% H 1s"], [14.4, 28.9, 2, "61% C 2p, 33% H 1s"], [16.5, 33.0, 2, "60% C 2p, 21% H 1s"], [17.4, 32.6, 2, "51% C 2p, 25% H 1s"], [17.7, 35.7, 2, "51% C 2p, 24% C 2s"], [21.1, 40.2, 2, "46% C 2s, 29% C 2p"], [22.1, 41.7, 2, "54% C 2s, 30% C 2p"], [23.6, 38.6, 2, "57% C 2s, 23% C 2p"], [26.5, 38.9, 2, "64% C 2s, 23% C 2p"], [54.4, 65.1, 3, "99% Rh 4p", "DFT's"], [55.9, 65.1, 3, "99% Rh 4p", "DFT's"], [88.4, 43.7, 2, "98% Rh 4s", "DFT's"], [279.5, 435.5, 12, "99% C 1s", "DFT's"]], "BEB_cross_section_Å²": {"8 eV": 0.51, "10 eV": 1.96, "12 eV": 3.65, "15 eV": 6.62, "20 eV": 11.6, "30 eV": 18.2, "50 eV": 23.2, "70 eV": 24.1, "100 eV": 23.2, "200 eV": 18.3, "500 eV": 10.7, "1000 eV": 6.51}, "its_peak": {"eV": 70, "Å²": 24.1}, "BEB_rate_coefficient_for_Maxwellian_electrons_m³_per_s": {"kT = 2 eV": 2.2e-15, "kT = 3 eV": 1.1e-14, "kT = 5 eV": 5e-14, "kT = 10 eV": 2e-13}, "agreement": "Its first level, at 6.46 eV, is 1% below ωB97M-V's vertical ionisation energy without its spin–orbit shift. Its peak is 20% above that on Hartree–Fock's levels, and its rate at kT = 3 eV is 43% above theirs."}, "in_ωB97M-V": {"dipole_moment_D": 1.51, "mean_polarisability_Å³": 14.7}, "atoms_in_ωB97X-D3(BJ)_Å": "Rh 0.000 0.000 0.000; C -0.822 -0.515 -2.027; C 0.301 0.360 -2.204; C 0.293 1.683 -2.917; C 1.453 -0.316 -1.684; C 1.045 -1.599 -1.194; C -0.363 -1.721 -1.406; H -1.841 -0.310 -2.356; H 1.081 2.348 -2.533; H -0.674 2.195 -2.797; H 0.467 1.548 -3.998; H 2.474 0.067 -1.707; H 1.698 -2.361 -0.769; H -0.973 -2.594 -1.173", "notes_on_the_results": {"doubts": ["In the reference determinant of B2GP-PLYP-D3(BJ), Rh(MeCp)⁺ at the neutral's structure is a mixture of spins (⟨S²⟩ is 1.08, against 0.75 for a pure doublet), which makes B2GP-PLYP-D3(BJ) less sure."]}, "run_times": ["ωB97X-D3(BJ) relaxations of a neutral species, with its vibrations, and its single points in four functionals and with spin–orbit coupling, and its ions at that structure, its Hartree–Fock orbitals and its dipole in small fields, in PySCF (14 atoms): 1,792 s on 8 vCPUs (AMD EPYC).", "ωB97X-D3(BJ) single points of a neutral and its cation, with the neutral's Hartree–Fock orbitals and G0W0 levels, in PySCF (14 atoms): 114 s on 8 vCPUs (AMD EPYC)."]}